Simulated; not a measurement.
{"formula": "HoAsS", "space_group": "Pnma", "property": "electric field gradients and quadrupole couplings", "method": {"name": "r²SCAN", "program": "our DFT code", "known_error": "These runs use's own PAW data, which differ from the ground state's."}, "notes": ["The gradients are for atoms at rest. Vzz is the tensor's principal value of largest size. A coupling is the size of eQVzz/h, for the isotope's tabulated quadrupole moment Q (Stone, IAEA, INDC(NDS)-0833, 2021).", "In our tests on five metals of lanthanides with 4f in the core, each relaxed in both codes, our DFT code's and VASP's gradients at atoms other than the lanthanide and Pt differed by up to a quarter, and small ones and their asymmetries by more.", "Any hyperfine field from the 4f moments of Ho is left out.", "The remaining notes are on the crystal's structure and ground state.", "Ho is calculated as trivalent, with its 4f electrons held in the core, so their moment and levels are left out. Its PAW file is pslibrary's, regenerated with an added f projector that was set by agreement with VASP."], "caution": "Some of these results are doubtful; see the notes after them.", "structure": {"cell": {"a": 16.877, "b": 3.792, "c": 3.822}, "sites": [["Ho", "4c", 0.1456, 0.25, 0.2359], ["As", "4c", 0.0011, 0.25, 0.72], ["S", "4c", 0.3128, 0.25, 0.2382]], "relaxed_in": "r²SCAN", "starting_structure": "a calculated one from the Open Quantum Materials Database"}, "values": {"sites": {"Ho": {"Vzz_1e21_V_per_m2": null}, "As": {"Vzz_1e21_V_per_m2": -30.1, "asymmetry": 0.15, "Vzz_axis": "along a", "isotope": "75As", "quadrupole_coupling_size_MHz": 227, "highest_NQR_line_MHz": 114}, "S": {"Vzz_1e21_V_per_m2": -2.64, "asymmetry": 0.14, "isotope": "33S", "quadrupole_coupling_size_MHz": 4.43, "highest_NQR_line_MHz": 2.22}}}, "ground_state": {"method": "r²SCAN", "program": "our DFT code", "energy_above_hull_meV_per_atom": 0, "magnetic_order_without_4f_moments": "none"}, "notes_on_the_results": {"notes": ["In 10²¹ V/m², Vzz comes out as +3.4 (asymmetry 0.30) at Ho. That isn't given as a value, since the 4f electrons are frozen as a round shell, which leaves out their own gradient.", "Among the atoms of As, Vzz lies along 2 different directions.", "By Löwdin's projections in our DFT code, As's p orbital along the axis of Vzz holds 1.46 electrons, and the two across it 1.00 each on average. These counts move charge from anions to cations, so they compare only between sites with like neighbours, and to about 0.03 electron. In our tests such counts followed large changes of a gradient, but not always those of about 10%.", "At S, a coarser mesh of k-points may change the gradient by up to a quarter, or by 0.04 × 10²¹ V/m² where it is small.", "The remaining notes are on the crystal's structure and ground state.", "The ground state's bands, in r²SCAN, touch or overlap only slightly, and that functional can close a real gap."]}, "run_times": {"this_property": ["Our DFT code, r²SCAN single point with electric field gradients (12 atoms, 780 k-points): 81 s on 4 vCPUs (Intel Xeon).", "Our DFT code, r²SCAN single point with electric field gradients on a coarser k-mesh as a check (12 atoms, 324 k-points): 30 s on 4 vCPUs (Intel Xeon).", "Our DFT code, r²SCAN single point (12 atoms, 180 k-points): 26 s on 4 vCPUs (AMD EPYC).", "Together these used 9.1 vCPU-minutes."]}}